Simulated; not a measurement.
{"conductor": "Mo (bcc)", "grain_boundary": "asymmetric 52.2° boundary (3 -4 0)/(2 -11 10) (Σ75)", "guest": "O", "series": ["One O atom in each repeat of the asymmetric 52.2° boundary (3 -4 0)/(2 -11 10) (Σ75) of Mo (bcc)"], "method_of_the_energies": "Plane-wave PAW DFT in our DFT code, at 0 K, without vibrations or spin–orbit coupling. The periodic cell has 296 atoms, and two boundaries about 16 Å apart, which an inversion makes alike. r²SCAN relaxed its atoms (to 0.015 eV/Å, on a coarser mesh, and without the program's test for saddles) and its third vector. The energies are single points on a mesh of 14 k-points in the whole zone, in a single layer along the normal, with a Gaussian smearing of 0.15 eV extrapolated to none, and with the search for lower electronic states on. Those in PBEsol and RPBE are on r²SCAN's structures, scaled evenly to each method's own bulk volume. The plane waves fade out smoothly around 540 eV in r²SCAN, 510 eV in PBEsol and 510 eV in RPBE. The segregation energy is the cost of moving the guest to the boundary from the perfect crystal, so a negative one favours the boundary. In the perfect crystal the guest has the lowest of 3 forms that r²SCAN relaxed, in holes that a learned potential proposed or in an atom's place. That cell is fixed, and has 144 sites and 64 k-points. Any of the host's atoms that are gained or lost count at the bulk's energy. The clean boundary has the same cutoffs and k-points.", "method_of_the_resistance": "Landauer transmission at zero bias between two semi-infinite perfect crystals, from plane-wave PAW DFT in our DFT code, in r²SCAN, PBEsol and LAK (the meta-GGA of Lebeda, Aschebrock and Kümmel), all on one structure. The junction's potential comes from a slab of 437 atoms, with about 15 Å or more of each crystal, k-points that span 38 Å or more, a Gaussian smearing of 0.1 eV and no search for lower electronic states. Each crystal's potential comes from a bulk run of its own. The plane waves fade out smoothly around 540 eV in r²SCAN, 510 eV in PBEsol and 570 eV in LAK. The conductance per area, G, is averaged over the electrons' energies at 300 K, with the atoms at rest, and is summed over 32 inequivalent k-points in r²SCAN, on a fixed mesh of 10×6. With G₁ and G₂ the perfect crystals' ballistic conductances, the specific resistance is 1/G − (1/G₁ + 1/G₂)/2, a formula that takes the arriving electrons' directions to be randomised. 1 fΩ m² is 10⁻¹⁵ Ω m². The junction is one boundary of the periodic cell, cut midway to the next on each side, and not relaxed again. The program's second, refined self-consistent run was left out.", "structure_found_by": "The clean boundary is the lowest that r²SCAN relaxed after a search on learned potentials. The learned potential PET-MAD relaxed one O atom in each of 250 of the boundary's holes, which gave 142 unlike sites that lie within 4 Å of its plane and beside a disturbed atom. This series takes that potential's three lowest, and others spread evenly over its ranks. This one was number 42 from the lowest, and r²SCAN relaxed it, with no annealing. The guests repeat with the cell.", "tests": "For three lone O and C atoms at such boundaries in Ru and Cu, finer meshes at the boundary changed the segregation energy by at most 0.025 eV (2.5%). A finer sum over k-points, with 15 Å of each crystal in place of 11, changed the added resistance by at most 3% of itself. Thicker grains weren't tested with a guest. Without one, grains about 1.7 times as thick changed the resistance by 7% in MoSi2, by 4% in Cu and by under 2% in seven other conductors. On 15 ordered grain boundaries in 11 conductors, 25 Å of each crystal in the slab changed the resistance by at most 0.5%. As a second code, SIESTA with TBtrans repeated 21 of our smaller general boundaries and faults in PBEsol, on the same structures and by the same formula. Of those, 9 had guests, and all were drawn at random. Our DFT code's whole resistance differed from SIESTA's by a median 0.9%, and by at most 19%.", "lab_check": "We found no usable measurement of what a known amount of an impurity adds to a boundary's resistance. On elemental metals' clean boundaries this method missed its lab check, as in earlier studies, since real polycrystals resisted up to several times as much. These energies haven't been compared with measurements.", "geometry": {"chosen": "At random, from the boundaries with unlike planes on the two sides that fit a small periodic cell, are turned by over 15° and lie over 10° from a symmetric one, leaving out those near Σ3 to Σ11. It stands for a general boundary, but isn't a draw from a real film's.", "lower grain": {"plane": "(3 -4 0)", "along_x": "[0 0 -1]"}, "upper grain": {"plane": "(2 -11 10)", "along_x": "[-1 -2 -2]"}, "disorientation_deg": 52.2, "that_smallest_equivalent_rotation's_axis_from_the_boundary's_normal_deg": 90, "sigma": 75, "largest_strain_of_either_grain_in_the_plane_percent": 0.0, "r²SCAN_lattice_constants_A": [3.151, 3.151, 3.151]}, "guests_per_nm2": 0.67, "segregation_energy_eV": {"r²SCAN": -1.79, "PBEsol": -1.83, "RPBE": -1.73}, "resistance": {"r²SCAN": {"specific_resistance_fOhm_m2": 0.986, "conductance_per_fOhm_m2": 0.5448, "perfect_crystal's_ballistic_conductance_per_fOhm_m2": {"lower grain": 1.19, "upper grain": 1.17}, "percent_of_channels_reflected": {"lower grain": 54.1, "upper grain": 53.4}, "percent_that_must_reflect_for_want_of_a_channel_at_the_same_wavevector_of_this_cell": {"lower grain": 6.0, "upper grain": 4.0}, "change_in_the_resistance_on_every_other_k_point_percent": 0.0}, "PBEsol": {"specific_resistance_fOhm_m2": 0.946, "conductance_per_fOhm_m2": 0.5656, "perfect_crystal's_ballistic_conductance_per_fOhm_m2": {"lower grain": 1.22, "upper grain": 1.21}, "percent_of_channels_reflected": {"lower grain": 53.8, "upper grain": 53.1}, "percent_that_must_reflect_for_want_of_a_channel_at_the_same_wavevector_of_this_cell": {"lower grain": 5.0, "upper grain": 4.0}, "change_in_the_resistance_on_every_other_k_point_percent": 0.0}, "LAK": {"specific_resistance_fOhm_m2": 1.04, "conductance_per_fOhm_m2": 0.5208, "perfect_crystal's_ballistic_conductance_per_fOhm_m2": {"lower grain": 1.15, "upper grain": 1.13}, "percent_of_channels_reflected": {"lower grain": 54.5, "upper grain": 53.8}, "percent_that_must_reflect_for_want_of_a_channel_at_the_same_wavevector_of_this_cell": {"lower grain": 6.0, "upper grain": 4.0}, "change_in_the_resistance_on_every_other_k_point_percent": 0.0}}, "its_range_across_methods_as_percent_of_their_mean": 9.5, "resistivity_that_one_such_boundary_across_a_line_every_10_nm_would_add_uOhm_cm": {"r²SCAN": 9.86, "PBEsol": 9.46, "LAK": 10.4}, "the_clean_boundary": {"r²SCAN_energy_J_m2": 2.03, "specific_resistance_fOhm_m2": {"r²SCAN": 0.945, "PBEsol": 0.906, "LAK": 0.999}}, "added_resistance": {"fOhm_m2": {"r²SCAN": 0.042, "PBEsol": 0.04, "LAK": 0.041}, "as_percent_of_the_clean": {"r²SCAN": 4.4, "PBEsol": 4.4, "LAK": 4.1}, "agreement": "Every method has the resistance rise.", "fOhm_m2_on_every_other_k_point": {"r²SCAN": 0.045, "PBEsol": 0.04, "LAK": 0.043}}, "the_boundary": {"about": "In r²SCAN, against the perfect crystal with as many atoms. An atom is disturbed if its dozen or so nearest neighbours lie, as a root mean square, over 0.27 Å from their places on either side. Those counts, the distances and the holes are of the host's atoms alone. A guest's neighbours reach to 1.25 times its shortest bond to another element, allowing for the atoms' sizes.", "guests": [{"height_over_the_boundary's_plane_A": -1.2, "neighbours_A": [["Mo", 2.05], ["Mo", 2.06], ["Mo", 2.09], ["Mo", 2.12], ["Mo", 2.19]], "Voronoi_volume_A3": 10.9, "Bader_charge_e": -1.27}], "the_guest_in_the_bulk": {"sort": "an added atom", "neighbours_A": [["Mo", 1.94], ["Mo", 1.94], ["Mo", 2.12], ["Mo", 2.2], ["Mo", 2.28], ["Mo", 2.42]], "Voronoi_volume_A3": 9.8, "Bader_charge_e": -1.28}, "farthest_that_a_host_atom_moved_A": 0.78, "with_the_guests": {"repeat's_area_A2": 148.9, "excess_volume_A3_per_A2": 0.27, "disturbed_atoms_per_nm2": 33.6, "thickness_of_their_layer_A": 6.1, "change_in_pairs_within_3.8_A_per_nm2": {"Mo–Mo": -8.7}, "shortest_distances_A": {"Mo–Mo": {"here": 2.42, "in_the_bulk": 2.73}}, "roomiest_hole's_distance_to_its_atoms_A": {"here": 2.25, "in_the_bulk": 1.76}}, "clean": {"repeat's_area_A2": 148.9, "excess_volume_A3_per_A2": 0.23, "disturbed_atoms_per_nm2": 31.6, "thickness_of_their_layer_A": 5.2, "change_in_pairs_within_3.8_A_per_nm2": {"Mo–Mo": -7.4}, "shortest_distances_A": {"Mo–Mo": {"here": 2.39, "in_the_bulk": 2.73}}, "roomiest_hole's_distance_to_its_atoms_A": {"here": 2.23, "in_the_bulk": 1.76}}}, "structure": {"repeat_in_the_plane_A": [[9.4523, 0.0, 0.0], [-3.1508, 15.7539, 0.0]], "lower_crystal": {"fills_the_heights_below_A": -0.158, "vectors_A": [[-3.1508, 0.0, 0.0], [0.0, -15.7539, 0.0], [1.5754, -2.2055, 0.3151]], "atoms_A": [["Mo", 4.726, 7.877, 0.0]]}, "atoms_between_A": [["Mo", 4.723, 7.875, -0.007], ["Mo", -1.575, 7.877, 0.0], ["Mo", 1.578, 7.879, 0.007], ["Mo", 6.325, 5.673, 0.296], ["Mo", 3.178, 5.674, 0.297], ["Mo", 0.03, 5.67, 0.309], ["Mo", 1.619, 3.471, 0.604], ["Mo", 4.76, 3.473, 0.604], ["Mo", 7.915, 3.46, 0.609], ["Mo", 6.311, 1.248, 0.926], ["Mo", 0.016, 1.252, 0.929], ["Mo", 3.172, 1.253, 0.93], ["Mo", 4.702, 14.8, 1.27], ["Mo", -1.593, 14.808, 1.272], ["Mo", 1.554, 14.809, 1.285], ["Mo", 6.256, 12.62, 1.594], ["Mo", 3.104, 12.616, 1.599], ["Mo", -0.041, 12.626, 1.6], ["Mo", -1.622, 10.407, 1.892], ["Mo", 4.68, 10.406, 1.906], ["Mo", 1.534, 10.402, 1.915], ["Mo", 6.286, 8.194, 2.195], ["Mo", 0.002, 8.178, 2.209], ["Mo", 3.148, 8.184, 2.224], ["Mo", 7.921, 5.982, 2.521], ["Mo", 4.768, 6.0, 2.539], ["Mo", 1.618, 5.986, 2.539], ["Mo", 6.363, 3.793, 2.78], ["Mo", 0.073, 3.793, 2.796], ["Mo", 3.215, 3.804, 2.797], ["Mo", 1.619, 1.563, 3.091], ["Mo", 7.907, 1.52, 3.097], ["Mo", 4.77, 1.566, 3.11], ["Mo", 6.256, 15.109, 3.498], ["Mo", 3.094, 15.104, 3.523], ["Mo", -0.04, 15.111, 3.531], ["Mo", -1.657, 12.948, 3.803], ["Mo", 4.642, 12.962, 3.816], ["Mo", 1.49, 12.98, 3.843], ["Mo", -0.084, 10.763, 4.064], ["Mo", 6.208, 10.756, 4.074], ["Mo", 3.066, 10.732, 4.097], ["Mo", -1.616, 8.497, 4.329], ["Mo", 1.603, 8.461, 4.421], ["Mo", 4.707, 8.496, 4.437], ["Mo", 6.333, 6.292, 4.717], ["Mo", 3.221, 6.282, 4.796], ["Mo", 0.082, 6.275, 4.83], ["Mo", 7.999, 3.967, 4.898], ["Mo", 4.872, 4.134, 5.012], ["Mo", 1.735, 4.101, 5.035], ["Mo", 0.15, 1.881, 5.179], ["Mo", 3.29, 1.9, 5.186], ["Mo", 6.4, 1.887, 5.196], ["Mo", -1.729, 15.407, 5.737], ["Mo", 4.519, 15.378, 5.853], ["Mo", 1.378, 15.408, 6.057], ["Mo", 6.099, 13.319, 6.105], ["Mo", 2.906, 13.253, 6.12], ["Mo", -0.232, 13.264, 6.156], ["Mo", 1.392, 11.033, 6.213], ["Mo", 4.547, 11.103, 6.218], ["Mo", -1.783, 11.082, 6.228], ["Mo", -0.111, 8.797, 6.325], ["O", 8.275, 5.361, 6.378], ["Mo", 6.276, 8.755, 6.467], ["Mo", 3.189, 8.762, 6.654], ["Mo", 4.975, 6.588, 7.169], ["Mo", 8.195, 1.882, 7.229], ["Mo", 3.489, 4.3, 7.244], ["Mo", 1.986, 1.899, 7.275], ["Mo", 6.614, 4.489, 7.298], ["Mo", 1.927, 6.427, 7.314], ["Mo", 0.319, 4.184, 7.318], ["Mo", 5.158, 2.214, 7.344], ["Mo", -0.879, 6.756, 7.861], ["Mo", 1.125, 8.912, 8.399], ["Mo", -1.572, 9.536, 8.449], ["Mo", 2.679, 11.111, 8.46], ["Mo", 5.261, 10.212, 8.469], ["Mo", 4.225, 13.268, 8.503], ["Mo", 6.811, 12.453, 8.522], ["Mo", -0.015, 11.753, 8.524], ["Mo", 1.511, 13.967, 8.605], ["Mo", -1.124, 14.745, 8.617], ["Mo", 5.706, 15.465, 8.748], ["Mo", 6.19, 0.355, 8.966], ["Mo", 3.497, 1.077, 9.231], ["Mo", 0.731, 1.983, 9.418], ["Mo", 7.583, 2.761, 9.472], ["Mo", 2.351, 4.135, 9.587], ["Mo", 4.977, 3.42, 9.597], ["Mo", 3.961, 6.321, 9.754], ["Mo", -0.256, 4.935, 9.76], ["Mo", 6.529, 5.643, 9.767], ["Mo", 1.403, 7.019, 10.111], ["Mo", 5.638, 8.469, 10.257], ["Mo", -1.193, 7.81, 10.284], ["Mo", 3.087, 9.253, 10.424], ["Mo", 0.464, 10.075, 10.613], ["Mo", 7.279, 10.783, 10.667], ["Mo", 4.666, 11.505, 10.694], ["Mo", 2.042, 12.271, 10.773], ["Mo", -0.617, 12.995, 10.828], ["Mo", 6.212, 13.731, 10.885], ["Mo", 3.581, 14.447, 10.988], ["Mo", 0.923, 15.145, 11.123], ["Mo", 1.42, 0.127, 11.258], ["Mo", 8.215, 0.865, 11.365], ["Mo", 5.588, 1.588, 11.492], ["Mo", 2.941, 2.324, 11.627], ["Mo", 0.309, 3.087, 11.747], ["Mo", 7.135, 3.818, 11.835], ["Mo", 4.506, 4.555, 11.905], ["Mo", 1.911, 5.277, 12.032], ["Mo", -0.722, 6.013, 12.176], ["Mo", 6.113, 6.746, 12.239], ["Mo", 3.52, 7.483, 12.35], ["Mo", 0.916, 8.231, 12.506], ["Mo", -1.716, 8.981, 12.61], ["Mo", 5.141, 9.708, 12.689], ["Mo", 2.544, 10.454, 12.793], ["Mo", -0.095, 11.212, 12.904], ["Mo", 6.72, 11.95, 12.979], ["Mo", 4.103, 12.672, 13.063], ["Mo", 1.466, 13.4, 13.163], ["Mo", -1.178, 14.137, 13.262], ["Mo", 5.637, 14.858, 13.363], ["Mo", 2.999, 15.582, 13.476], ["Mo", 3.517, 0.561, 13.593], ["Mo", 0.868, 1.291, 13.698], ["Mo", 7.685, 2.021, 13.812], ["Mo", 5.06, 2.759, 13.918], ["Mo", 2.443, 3.495, 14.025], ["Mo", -0.188, 4.23, 14.137], ["Mo", 6.632, 4.966, 14.236], ["Mo", 4.028, 5.705, 14.338], ["Mo", 1.415, 6.443, 14.456], ["Mo", -1.212, 7.179, 14.57], ["Mo", 5.624, 7.92, 14.666], ["Mo", 3.028, 8.663, 14.774], ["Mo", 0.408, 9.408, 14.886], ["Mo", 7.227, 10.145, 14.989], ["Mo", 4.613, 10.884, 15.088], ["Mo", 1.994, 11.62, 15.192], ["Mo", -0.64, 12.355, 15.294], ["Mo", 6.181, 13.088, 15.397], ["Mo", 3.549, 13.818, 15.494], ["Mo", 0.913, 14.546, 15.602], ["Mo", -1.724, 15.275, 15.71]], "upper_crystal": {"fills_the_heights_above_A": 15.763, "vectors_A": [[-9.4523, 0.0, 0.0], [3.1508, -15.7539, 0.0], [-2.6256, 0.7352, 0.105]], "atoms_A": [["Mo", 1.427, -0.479, 15.71]]}}, "run_times": ["relaxations of the guest in the boundary's holes, on the learned potential PET-MAD (296 atoms): 1,130 s on 32 vCPUs (AMD EPYC).", "r²SCAN relaxation of the boundary with its guest, in our DFT code (296 atoms): 29 s on one H200.", "r²SCAN single points of the grains' perfect crystals, in our DFT code, 2 runs (1 atoms): 7 to 11 s each on one H200.", "r²SCAN relaxation of the clean boundary, in our DFT code (294 atoms): 13 s on one H200.", "relaxations of the guest in the perfect crystal's holes, on the learned potential PET-MAD (145 atoms): 72 s on 32 vCPUs (AMD EPYC).", "r²SCAN relaxation of the guest in the perfect crystal, in our DFT code, 3 runs (144 to 145 atoms): 22 to 33 s each on one H200.", "r²SCAN single point of the perfect supercell, in our DFT code, 2 runs (144 atoms): 8 to 79 s each on one H200.", "r²SCAN single point of the guest in the perfect crystal, in our DFT code (145 atoms): 90 s on one H200.", "PBEsol relaxation of the bulk, in our DFT code (1 atoms): 7 s on 16 vCPUs (AMD EPYC).", "PBEsol single point of the guest in the perfect crystal, in our DFT code (145 atoms): 57 s on one H200.", "PBEsol single point of the perfect supercell, in our DFT code (144 atoms): 38 s on one H200.", "RPBE relaxation of the bulk, in our DFT code (1 atoms): 9 s on 16 vCPUs (AMD EPYC).", "RPBE single point of the guest in the perfect crystal, in our DFT code (145 atoms): 58 s on one H200.", "RPBE single point of the perfect supercell, in our DFT code (144 atoms): 38 s on one H200.", "r²SCAN single point of the bicrystal with its guests, in our DFT code (296 atoms): 162 s on one H200.", "PBEsol single point of the bicrystal with its guests, in our DFT code (296 atoms): 93 s on one H100.", "PBEsol single points of the grains' perfect crystals, in our DFT code (1 atoms): 12 s on one H200.", "RPBE single point of the bicrystal with its guests, in our DFT code (296 atoms): 99 s on one H100.", "RPBE single points of the grains' perfect crystals, in our DFT code (1 atoms): 12 s on one H200.", "r²SCAN single point of the bicrystal, in our DFT code (294 atoms): 154 s on one H200.", "PBEsol single point of the bicrystal, in our DFT code (294 atoms): 83 s on one H200.", "RPBE single point of the bicrystal, in our DFT code (294 atoms): 97 s on one H100.", "r²SCAN transmission in our DFT code, 2 runs (436 to 437 atoms): 504 to 521 s each on one H200.", "PBEsol transmission in our DFT code, 2 runs (436 to 437 atoms): 451 to 460 s each on one H200.", "LAK transmission in our DFT code, 2 runs (436 to 437 atoms): 585 to 591 s each on one H200.", "r²SCAN relaxation of the boundary with its guests taken out again, in our DFT code (294 atoms): 30 s on one H200."]}